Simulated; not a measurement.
{"formula": "Ba2NiCu3Si2", "space_group": "P3m1", "property": "Bader charges", "method": {"name": "r²SCAN, with Bader's analysis of the density", "program": "our DFT code", "known_error": "In our tests on over 100 crystals, our DFT code's and VASP's mean charges of an element differed by 0.01 e in the median, and by about 0.3 e at most, in perchlorates, where our DFT code's match a calculation with all the electrons."}, "notes": ["Sites are numbered by element in the order of the structure's list, and are given only where an element's atoms differ by 0.05 e or more.", "A Bader charge is not an oxidation state: in a salt it's usually smaller, and in an alloy it also counts how the atoms share the space.", "Our own script averages the atoms' charges, and gives any maximum of the density on a bond between two like atoms of a non-metal or metalloid to those atoms.", "Electrons between the atoms, as in an electride, count as an atom's unless the density has a maximum there."], "values": {"mean_charges_e": {"Ba": 1.15, "Ni": -0.5, "Cu": -0.32, "Si": -0.41}, "charges_of_unlike_sites_e": {"Si1": -0.37, "Si2": -0.46}, "mean_basin_volumes_Å3": {"Ba": 29.0, "Ni": 16.6, "Cu": 16.3, "Si": 21.5}}, "structure": {"cell": {"a": 4.129, "c": 11.289}, "sites": [["Ba", "1a", 0, 0, 0], ["Ba", "1b", "1/3", "2/3", 0.4917], ["Ni", "1a", 0, 0, 0.2726], ["Cu", "1a", 0, 0, 0.7186], ["Cu", "1b", "1/3", "2/3", 0.2159], ["Cu", "1b", "1/3", "2/3", 0.7751], ["Si", "1c", "2/3", "1/3", 0.2542], ["Si", "1c", "2/3", "1/3", 0.7474]], "relaxed_in": "r²SCAN", "starting_structure": "a calculated one from the Open Quantum Materials Database"}, "ground_state": {"method": "r²SCAN", "program": "our DFT code", "energy_above_hull_meV_per_atom": 17, "magnetic_order": "none"}, "run_times": {"this_property": ["Our DFT code, r²SCAN single point with Bader charges (8 atoms, 576 k-points): 42 s on 4 vCPUs (AMD EPYC)."]}}